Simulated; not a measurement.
{"formula": "Ta2Ni3Ge", "space_group": "P6_3/mmc", "property": "Bader charges", "method": {"name": "r²SCAN, with Bader's analysis of the density", "program": "our DFT code", "known_error": "In our tests on over 100 crystals, our DFT code's and VASP's mean charges of an element differed by 0.01 e in the median, and by about 0.3 e at most, in perchlorates, where our DFT code's match a calculation with all the electrons."}, "notes": ["A Bader charge is not an oxidation state: in a salt it's usually smaller, and in an alloy it also counts how the atoms share the space.", "Our own script averages the atoms' charges, and gives any maximum of the density on a bond between two like atoms of a non-metal or metalloid to those atoms.", "Electrons between the atoms, as in an electride, count as an atom's unless the density has a maximum there.", "The values leave out spin–orbit coupling.", "The remaining notes are on the crystal's structure and ground state.", "r²SCAN can give a metal moments that are too large, or that the real one lacks, and can choose the wrong order."], "values": {"mean_charges_e": {"Ta": 0.98, "Ni": -0.51, "Ge": -0.43}, "mean_basin_volumes_Å3": {"Ta": 14.6, "Ni": 12.0, "Ge": 14.1}}, "structure": {"cell": {"a": 4.871, "c": 7.709}, "sites": [["Ta", "4f", "1/3", "2/3", 0.0633], ["Ni", "6h", 0.8294, 0.6588, 0.25], ["Ge", "2a", 0, 0, 0]], "relaxed_in": "r²SCAN", "starting_structure": "a calculated one from the Materials Project"}, "ground_state": {"method": "r²SCAN", "program": "our DFT code", "energy_above_hull_meV_per_atom": 27, "magnetic_order": "ferromagnetic"}, "run_times": {"this_property": ["Our DFT code, r²SCAN single point with Bader charges (12 atoms, 800 k-points, spin-polarised): 46 s on 16 vCPUs (Intel Xeon)."]}}